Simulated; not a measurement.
{"material": "amorphous SiO₂/largely crystalline HfO₂ with an oxide layer of 75% Ce and 25% Sr", "family": "dipole layers between amorphous silica and largely crystalline hafnia", "design": {"dopant": "Sr", "codopant": "Ce", "share": 75}, "added_cations_1e14_per_cm2": {"Ce": 5.44, "Sr": 1.81}, "method": "Learned potentials made this structure. NEP89 quenched the two films, and PET-MAD relaxed them, and then, with every mass set to 25 u, melted the middle of the stack at 5000 K, held it at 3200 K for 4.5 ps, cooled it to 1400 K in 9 ps and then to 100 K, and relaxed it. r²SCAN at 500 eV (PAW, Γ point, dipole correction) then relaxed it for up to 12 steps, towards 0.12 eV/Å. Atoms tagged 0 stayed where the potentials put them, and those tagged 2 moved as one body. The undoped stacks' and crystalline oxides' values were calculated beforehand in the DFT code, with the same PAW files. A threshold shift is the vacuum step of a blank, which is the same stack with a layer of HfO₂, less this stack's.", "check_against_measurements": "This method missed its check: for six elements, differences between mean shifts were 0.32 V off, where 0.25 was allowed and predicting no change gives 0.44. That supports a large change's direction, and not its size. The other quantities are unchecked. No measured shift was compared for Ce. Measured with Sr alone, in other stacks: the most negative of five caps of unknown dose (Kirsch et al., Applied Physics Letters, 2008), whose shifts were 0.25 to 0.6 V in size (Sivasubramani et al., VLSI Symposium 2007).", "limits": "There is no silicon channel, gate metal or fixed charge, and the layer was put at the interface by hand. The potentials have no explicit long-range electrostatics. PET-MAD's energies favour large dipoles more than r²SCAN's do, so it probably exaggerates differences between layers. The slab's free faces can set its gap. The melt's height is fixed by an assumed volume for each oxide, which the added thickness mostly repeats.", "note": "This is one small glass. Its step scatters from glass to glass by 0.6 to 1.2 V, depending on the layer, so only the mean of many is a prediction. A state's shares are as the DFT code divides it among the atoms, and another division would give other shares.", "zero_of_the_shifts": "The blank only adds HfO₂ to HfO₂, which should shift nothing, yet its vacuum step lies 0.26 ± 0.05 V from that of the stack with no layer, for an unknown cause. So the zero of these shifts is unsure by about that much, and those from the blank were mostly more negative than the measured ones.", "threshold_shift_of_all_cells_V": {"mean": -0.599, "standard_error": 0.063, "cells": 122, "mean_from_the_stack_with_no_layer": -0.347}, "r2SCAN": {"vacuum_step_hafnia_less_silica_eV": 0.678, "slab_gap_eV": 1.701, "highest_filled_state_shares": {"O": 0.95, "Si": 0.0, "Hf": 0.05, "Ce": 0.0, "Sr": 0.0}, "lowest_empty_state_shares": {"O": 0.03, "Si": 0.0, "Hf": 0.0, "Ce": 0.97, "Sr": 0.0}, "threshold_shift_V": -1.474, "largest_force_left_eV_per_angstrom": 1.036, "dopants": {"Ce": {"effective_coordination_number": 4.79, "oxygen_bond_angstrom": 2.203, "share_of_its_oxygens_on_Si": 0.17, "share_of_its_oxygens_on_Hf": 0.7}, "Sr": {"effective_coordination_number": 4.94, "oxygen_bond_angstrom": 2.454, "share_of_its_oxygens_on_Si": 0.56, "share_of_its_oxygens_on_Hf": 0.33}}, "Si_O_Si_bridges": 42, "oxygens_on_one_Si": 12, "O_O_bonds": 0}, "structure_from_the_learned_potentials": {"cell_angstrom": [10.5, 10.5, 29.0], "elements": "O Si O O Si O O O Si O O O Si Si O O Si O O Si Si Si O O O O O O O Si Si O O Si O Si Si O Si O O O O O O O Si O O Si O Si O Si O Si O O O Si O O O Si O O Si Si O O O O O O Hf O O Hf O Hf O Hf O O Hf O O O O O O Hf O O Hf Hf O O Hf O Hf O O O O O O Hf Hf Hf O Hf O Hf Hf O Hf O O O O Hf O O O Hf Hf O O Hf O O O Hf O O Hf O O O Hf O O O O O Ce O O Ce O Ce O O O Ce O Sr O O O Ce O O Ce Sr", "tags": "1110100111100111100000000110110111001101000010001111101001101001000010112221222212112121221121211111221121111122211211221122122112221211122212211111111111111111111111", "positions_angstrom": [[9.109, 9.251, 10.499], [0.744, 1.675, 11.803], [6.017, 6.219, 8.926], [5.727, 4.44, 7.197], [4.12, 7.898, 11.705], [9.86, 3.636, 5.798], [4.069, 10.345, 7.536], [5.426, 10.177, 15.337], [7.17, 1.367, 18.852], [6.977, 3.956, 9.61], [4.502, 7.751, 10.119], [3.89, 1.062, 5.194], [5.192, 7.603, 5.982], [5.537, 2.156, 10.987], [0.37, 5.749, 12.054], [3.192, 5.802, 9.015], [1.592, 6.067, 9.148], [2.062, 2.992, 5.546], [9.553, 6.292, 5.956], [6.739, 4.906, 8.355], [4.602, 10.347, 5.991], [10.162, 10.208, 6.423], [0.714, 2.523, 7.734], [4.682, 3.587, 5.109], [3.867, 2.398, 7.452], [7.09, 0.447, 17.316], [2.206, 1.008, 12.152], [0.279, 1.008, 5.626], [8.85, 2.171, 9.054], [8.828, 8.96, 9.048], [3.622, 2.554, 5.832], [0.865, 4.732, 9.712], [4.737, 3.459, 11.47], [5.948, 9.894, 16.836], [6.201, 0.14, 6.158], [4.479, 6.776, 8.825], [1.26, 7.105, 11.834], [0.549, 1.43, 10.169], [4.22, 1.172, 8.478], [3.165, 0.739, 9.673], [7.399, 4.626, 5.221], [4.439, 8.884, 5.284], [8.222, 4.952, 7.668], [5.248, 6.187, 5.187], [5.471, 1.678, 9.371], [1.017, 6.368, 7.663], [5.783, 4.693, 5.605], [9.318, 7.638, 8.291], [0.821, 8.136, 12.939], [0.219, 4.415, 11.176], [3.308, 9.305, 11.673], [3.362, 0.342, 11.234], [9.204, 3.882, 11.035], [8.778, 4.847, 6.122], [4.81, 0.888, 11.787], [7.301, 9.563, 6.661], [8.658, 9.953, 5.882], [2.146, 5.393, 14.548], [2.902, 6.766, 12.033], [10.303, 7.266, 7.047], [7.167, 2.114, 11.259], [10.142, 0.188, 7.978], [4.367, 7.405, 7.352], [8.101, 2.99, 10.254], [7.586, 9.566, 8.264], [0.325, 8.695, 6.393], [10.347, 1.604, 8.745], [0.586, 2.57, 6.118], [7.715, 7.876, 14.313], [6.732, 8.081, 6.259], [6.598, 8.419, 16.686], [1.24, 7.299, 10.177], [8.863, 9.374, 21.876], [5.364, 6.651, 22.075], [1.864, 8.125, 23.461], [8.766, 7.539, 18.207], [3.605, 1.729, 23.885], [0.11, 0.288, 22.355], [5.357, 4.121, 21.879], [0.11, 5.537, 22.362], [0.1, 7.913, 19.886], [5.366, 8.124, 23.466], [3.551, 5.17, 20.089], [6.428, 2.595, 15.049], [7.111, 0.287, 22.362], [1.874, 10.443, 18.277], [7.109, 1.726, 23.89], [1.512, 4.98, 18.153], [0.114, 9.42, 23.828], [1.861, 6.65, 22.073], [1.962, 2.433, 18.284], [8.862, 3.809, 19.772], [1.86, 1.401, 22.069], [0.262, 2.255, 16.484], [8.858, 2.873, 23.466], [1.809, 9.055, 19.734], [1.91, 7.575, 18.079], [6.759, 5.935, 16.268], [3.591, 1.163, 18.548], [3.659, 4.809, 16.937], [1.858, 2.873, 23.462], [7.117, 9.42, 23.838], [0.072, 2.671, 19.873], [7.267, 0.108, 19.958], [3.613, 6.981, 23.885], [3.441, 7.849, 20.068], [3.188, 2.93, 14.337], [7.07, 6.321, 18.421], [0.156, 1.199, 18.376], [5.424, 3.608, 19.886], [0.11, 1.726, 23.886], [3.611, 5.538, 22.36], [8.862, 6.651, 22.074], [5.888, 7.213, 14.867], [1.804, 3.798, 19.817], [8.86, 1.404, 22.073], [0.038, 6.444, 18.409], [0.11, 5.227, 20.248], [3.616, 9.423, 23.837], [0.115, 6.978, 23.889], [0.093, 10.496, 20.24], [8.892, 9.095, 19.685], [5.369, 9.371, 21.88], [5.361, 1.4, 22.076], [7.07, 8.032, 19.878], [8.864, 8.124, 23.463], [7.11, 5.536, 22.363], [7.157, 5.258, 20.255], [3.953, 7.484, 15.706], [3.61, 0.287, 22.359], [7.101, 4.169, 23.84], [1.867, 9.372, 21.876], [3.659, 10.41, 20.239], [5.358, 2.875, 23.465], [5.59, 1.91, 18.592], [10.046, 1.206, 12.684], [5.179, 8.801, 19.804], [8.852, 4.123, 21.882], [7.115, 6.977, 23.891], [1.858, 4.122, 21.879], [3.423, 6.297, 18.407], [0.103, 4.169, 23.836], [3.606, 4.172, 23.837], [3.614, 2.651, 20.021], [4.828, 9.868, 18.033], [1.118, 3.297, 11.934], [3.737, 0.727, 14.594], [3.7, 1.734, 16.535], [8.599, 2.102, 18.331], [1.99, 7.639, 15.233], [9.384, 10.072, 15.084], [5.564, 3.978, 16.087], [7.189, 2.626, 20.17], [8.913, 5.052, 18.218], [2.392, 9.806, 14.961], [8.85, 8.49, 16.114], [5.182, 7.767, 12.865], [8.633, 1.736, 15.505], [9.527, 10.011, 17.975], [5.152, 5.329, 14.22], [5.922, 4.542, 18.236], [3.518, 4.585, 13.076], [5.202, 7.13, 18.488], [0.107, 7.034, 16.32], [1.947, 3.543, 16.252], [9.199, 9.418, 12.816]]}, "structure_after_r2SCAN": {"cell_angstrom": [10.5, 10.5, 29.0], "elements": "O Si O O Si O O O Si O O O Si Si O O Si O O Si Si Si O O O O O O O Si Si O O Si O Si Si O Si O O O O O O O Si O O Si O Si O Si O Si O O O Si O O O Si O O Si Si O O O O O O Hf O O Hf O Hf O Hf O O Hf O O O O O O Hf O O Hf Hf O O Hf O Hf O O O O O O Hf Hf Hf O Hf O Hf Hf O Hf O O O O Hf O O O Hf Hf O O Hf O O O Hf O O Hf O O O Hf O O O O O Ce O O Ce O Ce O O O Ce O Sr O O O Ce O O Ce Sr", "tags": "1110100111100111100000000110110111001101000010001111101001101001000010112221222212112121221121211111221121111122211211221122122112221211122212211111111111111111111111", "positions_angstrom": [[9.344, 9.458, 10.366], [0.758, 1.677, 11.801], [6.021, 6.22, 8.915], [5.727, 4.44, 7.197], [4.115, 7.893, 11.703], [9.86, 3.636, 5.798], [4.069, 10.345, 7.536], [6.087, 9.47, 15.036], [7.729, 1.008, 18.566], [7.0, 3.949, 9.595], [4.508, 7.73, 10.118], [3.89, 1.062, 5.194], [5.192, 7.603, 5.982], [5.604, 2.111, 10.862], [0.414, 5.752, 12.047], [3.212, 5.772, 8.982], [1.612, 6.043, 9.136], [2.062, 2.992, 5.546], [9.553, 6.292, 5.956], [6.739, 4.906, 8.355], [4.602, 10.347, 5.991], [10.162, 10.208, 6.423], [0.714, 2.523, 7.734], [4.682, 3.587, 5.109], [3.867, 2.398, 7.452], [7.619, 0.109, 16.994], [2.195, 0.984, 12.129], [0.279, 1.008, 5.626], [8.859, 2.189, 9.008], [8.893, 9.021, 8.989], [3.622, 2.554, 5.832], [0.895, 4.709, 9.705], [4.78, 3.434, 11.188], [6.551, 9.468, 16.605], [6.201, 0.14, 6.158], [4.479, 6.776, 8.825], [1.266, 7.131, 11.793], [0.551, 1.437, 10.16], [4.22, 1.172, 8.478], [3.171, 0.803, 9.672], [7.399, 4.626, 5.221], [4.439, 8.884, 5.284], [8.222, 4.952, 7.668], [5.248, 6.187, 5.187], [5.558, 1.572, 9.277], [1.017, 6.368, 7.663], [5.783, 4.693, 5.605], [9.318, 7.638, 8.291], [0.775, 8.245, 12.76], [0.26, 4.417, 11.183], [3.368, 9.324, 11.608], [3.363, 0.366, 11.228], [9.235, 3.896, 11.012], [8.778, 4.847, 6.122], [4.856, 0.891, 11.721], [7.301, 9.563, 6.661], [8.658, 9.953, 5.882], [2.616, 5.173, 14.492], [2.898, 6.79, 12.038], [10.303, 7.266, 7.047], [7.215, 2.076, 11.198], [10.142, 0.188, 7.978], [4.367, 7.405, 7.352], [8.142, 3.001, 10.234], [7.586, 9.566, 8.264], [0.325, 8.695, 6.393], [10.347, 1.604, 8.745], [0.586, 2.57, 6.118], [8.036, 7.703, 14.021], [6.732, 8.081, 6.259], [7.243, 7.994, 16.624], [1.272, 7.284, 10.13], [9.447, 8.988, 21.51], [5.947, 6.265, 21.709], [2.448, 7.74, 23.095], [9.373, 7.169, 17.868], [4.189, 1.344, 23.519], [0.694, -0.097, 21.989], [5.94, 3.736, 21.513], [0.694, 5.152, 21.996], [0.674, 7.547, 19.579], [5.949, 7.739, 23.1], [4.161, 4.783, 19.648], [6.541, 1.908, 14.649], [7.695, -0.099, 21.996], [2.442, 10.08, 17.903], [7.693, 1.341, 23.524], [2.105, 4.678, 17.766], [0.697, 9.035, 23.462], [2.445, 6.265, 21.707], [2.537, 2.071, 17.955], [9.428, 3.429, 19.413], [2.444, 1.016, 21.703], [0.811, 1.885, 16.149], [9.441, 2.488, 23.1], [2.361, 8.715, 19.389], [2.407, 7.289, 17.684], [7.328, 5.648, 15.886], [4.158, 0.79, 18.278], [4.307, 4.269, 16.718], [2.442, 2.487, 23.096], [7.7, 9.035, 23.472], [0.643, 2.331, 19.501], [7.859, -0.257, 19.645], [4.197, 6.595, 23.519], [3.958, 7.449, 19.646], [3.794, 2.742, 14.086], [7.688, 5.954, 18.052], [0.721, 0.84, 18.043], [6.0, 3.284, 19.486], [0.694, 1.34, 23.52], [4.195, 5.152, 21.994], [9.446, 6.266, 21.708], [6.312, 7.089, 14.738], [2.41, 3.458, 19.455], [9.444, 1.018, 21.707], [0.598, 6.092, 18.123], [0.702, 4.867, 19.874], [4.199, 9.038, 23.47], [0.698, 6.593, 23.523], [0.682, 10.137, 19.875], [9.457, 8.73, 19.346], [5.952, 8.986, 21.514], [5.945, 1.014, 21.71], [7.665, 7.662, 19.537], [9.448, 7.739, 23.097], [7.694, 5.151, 21.997], [7.724, 4.881, 19.875], [4.455, 7.022, 15.969], [4.194, -0.098, 21.993], [7.685, 3.784, 23.474], [2.451, 8.986, 21.509], [4.207, 10.001, 19.894], [5.941, 2.489, 23.098], [6.136, 1.499, 18.331], [10.017, 1.252, 12.656], [5.748, 8.352, 19.5], [9.436, 3.738, 21.516], [7.699, 6.591, 23.524], [2.442, 3.736, 21.513], [3.972, 6.001, 17.94], [0.687, 3.783, 23.47], [4.19, 3.786, 23.471], [4.187, 2.282, 19.708], [5.386, 9.456, 17.742], [1.135, 3.285, 11.927], [4.642, 0.535, 14.422], [4.302, 1.368, 16.254], [9.15, 1.734, 17.985], [2.563, 7.586, 15.26], [9.823, 9.852, 14.863], [6.152, 3.739, 15.65], [7.758, 2.27, 19.833], [9.536, 4.679, 17.842], [3.15, 9.544, 14.699], [9.433, 8.177, 15.8], [5.178, 7.709, 12.851], [9.1, 1.516, 15.232], [10.085, 9.636, 17.639], [5.604, 5.219, 13.964], [6.733, 4.032, 17.767], [3.82, 4.567, 12.955], [5.804, 6.609, 18.302], [0.652, 6.748, 15.964], [2.511, 3.169, 15.981], [9.159, 9.404, 12.669]]}, "run_times": ["melt and quench of 2 cells with the learned potential PET-MAD, 64 runs (166 atoms): 2,033 to 5,588 s each on 4 vCPUs (AMD EPYC, Intel Xeon).", "r²SCAN relaxation, 128 runs (166 atoms): 487 to 14,001 s each on 16 vCPUs (AMD EPYC, Intel Xeon).", "HSE06 single point, 4 runs (166 atoms): 531 to 1,068 s each on 16 vCPUs (AMD EPYC, Intel Xeon)."]}